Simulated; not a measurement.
{"formula": "PdSb2", "space_group": "Pnnm", "property": "optical response and colour of a metal", "method": {"name": "r²SCAN", "program": "dft", "known_error": "In our tests on 21 metals, its reflectance near 633 nm missed the measured one by 4 percentage points in the median, but by 19 to 28 in copper, TiN and AuAl₂, and in an earlier test by 38 in VN."}, "notes": ["The spectrum is that of independent particles, without local fields or spin–orbit coupling. The free electrons' damping isn't calculated, but taken as 0.1 eV. The transitions between bands are smeared by 0.1 eV, and their lifetimes, which would smooth peaks and dips, are left out.", "A reflectance is a flat surface's at normal incidence, and the colour is that of its mirror reflection in daylight. They and ε are means over polarisations. The film is free-standing and has that mean ε, and the sunlight is AM1.5G. The sphere is far smaller than the wavelength, and a value for a range is a mean over photon energy.", "The lowest plasmon is taken as the first energy at which ε₁ rises through zero with an ε₂ under 2, or under 5 if that zero is sharp. The strongest peak of energy loss can lie far higher. Over 8 eV ε₁ often grazes zero, so the plasmon can be many eV wide, and another zero could have counted. Its energy hasn't been tested against measurement."], "structure": {"cell": {"a": 5.33, "b": 6.577, "c": 4.095}, "sites": [["Pd", "2a", 0, 0, 0], ["Sb", "4g", 0.2128, 0.3665, 0]], "relaxed_in": "r²SCAN", "starting_structure": "a calculated one from the Alexandria database"}, "values": {"unscreened_plasma_energy_of_free_electrons_eV": 4.42, "least_unscreened_plasma_energy_over_polarisations_eV": 4.12, "polarisation_of_plasmon_and_onset": "along c", "lowest_plasmon_eV": 16.13, "interband_onset_eV": null, "reflectance_percent": {"450 nm": 61, "550 nm": 64, "633 nm": 60, "650 nm": 59}, "permittivity_at_633_nm": {"ε1": 5.4, "ε2": 33}, "interband_ε2": {"0.5 eV": 31, "0.75 eV": 27, "1 eV": 30, "1.25 eV": 26, "1.5 eV": 30, "2 eV": 34, "3 eV": 16, "5 eV": 5.0}, "colour_CIELAB": {"L*": 84, "a*": -3, "b*": 1, "C*": 3}, "sunlight_absorbed_by_an_opaque_piece_percent": 40, "daylight_through_a_10_nm_film_percent": 13, "width_of_hyperbolic_range_eV": 0.0, "absorption_of_a_small_sphere_in_water_um2_per_um3": {"400 to 700 nm": 11, "700 to 1350 nm": 4.1}, "mean_interband_ε2_from_800_to_2500_nm": 28}, "ground_state": {"method": "r²SCAN", "program": "dft", "energy_above_hull_meV_per_atom": 0, "magnetic_order": "none"}, "notes_on_the_results": {"notes": ["The free electrons' plasma energy is 4.42 eV (4.4 along a, 4.1 along b and 4.7 along c). The plasmon is given for light polarised along c, where the crystal conducts best. That polarisation's ε₁ first rises through zero at 0.89 eV, but with an ε₂ of 28 that is too damped to count as a plasmon. The lowest zero that is sharp, or has little loss, is the plasmon at 16.13 eV.", "Up to 8 eV, the mean ε₂ of the transitions between bands has local peaks of 35 at 2.1 eV and 6.0 at 6.3 eV. For light polarised along c, the ε₂ of the transitions between bands is already over 1 at 0.3 eV, the lowest energy that is looked at, so no onset is given. A clear window, in which it stays under 1 just above the plasmon, is looked for only where the plasmon lies under 5 eV.", "The absorption of a small sphere of it in water has no strong, clear peak between 0.5 and 5 eV, but rises to 104 μm² per μm³ by 5 eV. The sphere's plasmon needs ε₁ near −3.5 and a small ε₂.", "From 5.64 eV to 6.40 eV, ε₁ is negative for one polarisation and positive for another, and that is the widest of several such stretches. But to count as hyperbolic it has to be larger in size than ε₂ in both, and no such range is 0.05 eV wide. Within that stretch it comes nearest at 6.08 eV, where ε is −3.0 + 5.1i along a, −1.0 + 6.8i along b and 1.9 + 4.7i along c."]}, "run_times": {"this_property": ["r²SCAN single point with independent-particle optics (6 atoms, 400 k-points, 200-point k-mesh for the optics, 101 bands, k·p interpolation between the k-points): 66 s on 4 vCPUs (AMD EPYC)."]}}